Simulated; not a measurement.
{"formula": "La4SbP2", "space_group": "Cmcm", "property": "plasma frequency and Fermi velocity", "method": {"name": "r²SCAN+rVV10", "program": "The DFT code and BoltzTraP2 26.3.1", "known_error": "In our tests on 28 metals, its plasma frequencies missed the measured ones by 13% in the median and were mostly too high, most of all in the magnets Fe and FeSn, at 1.7 and 2.6 times the measured."}, "notes": ["BoltzTraP2 interpolated the bands from 775 irreducible k-points. The sums over the Fermi surface are at 300 K, without spin–orbit coupling. The plasma frequency is Drude's, unscreened. All electrons are taken to have one mean free path λ, which isn't calculated. Correlations that make electrons heavier are left out.", "These are the figures of the magnetic order that is given, and can change much with that order."], "structure": {"cell": {"a": 4.339, "b": 13.986, "c": 14.339}, "sites": [["La", "4a", 0, 0, 0], ["La", "4c", 0, 0.4384, 0.25], ["La", "8f", 0, 0.2677, 0.6167], ["Sb", "4c", 0, 0.1069, 0.25], ["P", "8f", 0, 0.3644, 0.0605]], "relaxed_in": "r²SCAN+rVV10", "starting_structure": "a calculated one from the Alexandria database"}, "values": {"plasma_frequency_eV": 1.88, "rms_fermi_velocity_1e5_m_per_s": 2.59, "resistivity_times_mean_free_path_1e-16_ohm_m2": 38.3, "lowest_plasma_frequency_eV": 1.11, "highest_plasma_frequency_eV": 2.33, "resistivity_times_mean_free_path_along_best_axis_1e-16_ohm_m2": 25.4, "resistivity_times_mean_free_path_along_worst_axis_1e-16_ohm_m2": 90.9}, "ground_state": {"method": "r²SCAN+rVV10", "program": "dft", "energy_above_hull_meV_per_atom": 27, "magnetic_order": "antiferromagnetic"}, "notes_on_the_results": {"notes": ["The plasma frequency is 2.33 eV along a, 1.99 along b and 1.11 along c, with a root mean square of 1.88. On their own k-mesh, these sums have 0.62 states per eV and atom at the Fermi level.", "The resistivity times λ is 25.4 × 10⁻¹⁶ Ω m² along a, 35.8 along b and 90.9 along c, with a harmonic mean of 38.3.", "The remaining notes are on the crystal's structure and ground state.", "Each spin is spread over several atoms or lies between them. The spin density's absolute value adds up to 0.90 μB per formula unit, and the moments within atomic spheres, without their signs, to 0.19. The state that counts as parallel spins has a net moment of 0.93 μB per formula unit. DFT often gives a metal weak moments that the real one lacks, so this one's may not be real."]}, "run_times": {"this_property": ["r²SCAN+rVV10 single point with band energies, 10 runs (28 atoms, 108 k-points, spin-polarised): from 3.3 min (bands at 129 k-points) to 8.7 min (bands at 320 k-points) on 16 vCPUs (Intel Xeon), summing to 60 min.", "BoltzTraP2, band interpolation and Boltzmann transport, 5 runs (28 atoms): from 3 s (20 bands, 28 irreducible k-points) to 7 s (22 bands, 775 irreducible k-points) on 4 vCPUs, summing to 23 s.", "Together these used 16 vCPU-hours."]}}